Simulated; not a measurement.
{"formula": "Ba7Ca5", "space_group": "C2/m", "property": "orbital make-up of the electronic states", "method": {"name": "r²SCAN, with Löwdin's projections of the states", "program": "our DFT code", "known_error": "In our tests on 61 crystals, our DFT code and VASP agreed within 0.05 eV on a centre and 1 point on a share nine times in ten, but another choice of orbitals often changes a share by 10 to 60% of itself, and typically moves a centre by 0.1 eV, or by 0.3 for an early metal's d and 0.7 for a metal's p."}, "notes": ["Our DFT code projects the states on free atoms' orbitals, made orthogonal by Löwdin's method, and our own script averages over energy, so counts and shares are approximate.", "A shell's centre is the mean energy of the middle 80% of its filled states, over all its element's atoms, and its marks are the means around their 10% and 90% points. Its count includes its share of the bonds, so a formally empty shell has one too.", "Energies are from the Fermi level, and states are counted down to −17 eV. A shell may have gaps between its marks, so its centre is a mean and needn't be a level. Weight in a distant band can pull a mark far out, and the centre too.", "Densities of states are of both spins, and are converged to about 5%, except beside narrow peaks and in dips. Those at the Fermi level are averaged over about 0.1 eV, so beside a steep edge they take in its tail.", "The rest of the states lies in shells that aren't named, such as most elements' outer s, or in no orbital, as between the atoms. Most metals' empty p shells aren't projected on, so their neighbours' counts and shares take in part of that weight.", "The empty d shells of Ba and Ca are projected on for the shares, and not for the counts.", "The d shells of Ba and Ca are wide enough to take in part of the neighbours' states, so their weight at the Fermi level can be too high.", "These states are calculated without spin–orbit coupling, which would split Ba 5p."], "caution": "The crystal's structure or ground state is in some doubt; see the notes after the results.", "values": {"filled_shells": {"Ba 5p": {"electrons_per_atom": 6.0, "centre_eV": -14.63, "lower_mark_eV": -14.8, "upper_mark_eV": -14.5}}, "states_at_the_fermi_level_per_eV_per_atom": 0.85, "mean_states_per_eV_per_atom_in_ranges_from_the_fermi_level": {"−1.5 to 0 eV": 0.95, "−0.3 to 0 eV": 0.92, "0 to 0.3 eV": 1.21, "0 to 1.5 eV": 1.93}, "shares_at_the_fermi_level_percent": {"Ba 5d": 59, "Ca 3d": 20, "the rest": 21}, "states_at_the_fermi_level_per_eV_per_atom_of_its_element": {"Ba 5d": 0.86, "Ca 3d": 0.42}}, "structure": {"cell": {"a": 14.603, "b": 6.824, "c": 13.647, "beta": 90.55}, "sites": [["Ba", "2a", 0, 0, 0], ["Ba", "4i", 0.1712, 0, 0.2457], ["Ba", "4i", 0.3372, 0, 0.5018], ["Ba", "4i", 0.4914, 0, 0.2349], ["Ca", "2c", 0, 0, 0.5], ["Ca", "4i", 0.1634, 0, 0.7392], ["Ca", "4i", 0.3145, 0, 0.9824]], "relaxed_in": "r²SCAN", "starting_structure": "a calculated one from the Alexandria database"}, "ground_state": {"method": "r²SCAN", "program": "our DFT code", "energy_above_hull_meV_per_atom": 25, "magnetic_order": "ferromagnetic"}, "notes_on_the_results": {"notes": ["Within 1.5 eV of the Fermi level the density of states, per eV and atom and averaged over about 0.1 eV, is highest (2.50) at +1.15 eV. Within 1.5 eV of the Fermi level it is lowest (0.55) at the lower end of that range.", "The remaining notes are on the crystal's structure and ground state.", "Another structure of this formula, one from Alexandria in space group Cmmm, lies 6 meV per atom below the crystal.", "DFT often gives a metal weak moments that the real one lacks, so this one's may not be real."]}, "run_times": {"this_property": ["Our DFT code, r²SCAN single point with density of states, 2 runs (12 atoms, 108 k-points, 605-point k-mesh for the density of states, spin-polarised): 13 to 17 min each on 16 vCPUs (AMD EPYC).", "Our DFT code, r²SCAN single point with density of states, 3 runs (12 atoms, 324 k-points, 605-point k-mesh for the density of states, spin-polarised): 6.1 to 29 min each on 32 vCPUs, summing to 55 min.", "Together these used 37 vCPU-hours.", "Of these, the runs added for the analysis of the shells (methods run: r²SCAN) used 14 vCPU-hours.", "Of these, the runs added for the analysis of the Fermi level (methods run: r²SCAN) used 23 vCPU-hours.", "A calculation may also rest on runs that weren't added for it."]}}